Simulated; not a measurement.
{"subject": "Segregation of Ge to the coincidence interface of Cu(111) with O-terminated α-quartz SiO2(0001)", "series": ["Guests at the coincidence interface of Cu(111) with O-terminated α-quartz SiO2(0001), in which the guest changes", "Ge at the interfaces of Cu (fcc), in which the other material or the faces that meet changes"], "method": "Plane-wave PAW r²SCAN, at a cutoff of 540 eV, with no spin–orbit coupling, zero-point energy or entropy. The periodic cell has 138 sites and one guest for every 0.66 nm² of the interface, 8.8 Å from its images. Its size is fixed, and its second interface, whose atoms are held, is 14.3 Å away across the Cu. The learned potential PET-MAD proposed forms at the interface from 24 starts. r²SCAN relaxed 7 of those forms, mostly the likeliest to be lowest. The perfect crystal, in a cell of 108 sites, was searched likewise. The starts had the guest both on sites and in holes, and an atom that it replaces goes to the perfect crystal. A guest beside a vacancy wasn't tried, and a large one may lie lower there. Nor was it tried on the sites of the SiO2 or inside that, where it may lie lower. Relaxations ran to 0.015 eV/Å, looser than the program's default, on 6 k-points with a Gaussian smearing of 0.25 eV. Each energy is a single point on 36 k-points, at a smearing of 0.15 eV, with a search for lower electronic states, extrapolated to no smearing. In those the program solves a few k-points and interpolates to the rest, which isn't its default, and the search's trials take a coarser mesh. The other cells' meshes are about as dense. The other methods are such single points on r²SCAN's lowest structures, scaled to their own volume of Cu: PBEsol (510 eV, lengths × 0.9964) and RPBE (510 eV, lengths × 1.0269). Neighbours are an element's atoms up to 1.25 times as far as its nearest. A segregation energy is a form's energy less that of the guest's lowest form in the perfect crystal, so a negative one means that the interface binds it. Whether the guest would dissolve or precipitate isn't tested.", "known_errors": "In our tests on 6 cases at interfaces, twice the area moved the lowest segregation energy by 0.04 eV on average (8% of the mean size, and at most 0.11 eV), and the change in the work of separation by 0.07 eV on average (8% of the mean size, and at most 0.18 eV). Harder searches on other potentials found a form over 0.05 eV lower, in the bulk or at the interface, in none of 20 random cases, and on the faces in 4 of 20. None of those tests had a compound wire or SiO2. ", "lab_check": "Too few measurements could be compared to pass or fail our segregation energies at interfaces. Against the only one, a loosely measured enthalpy at Al's interface with Al₂O₃, r²SCAN bound the guest too weakly, by 57% of the measured size.", "clean_interface": {"method": "r²SCAN", "surface_cells_of_wire_and_partner": [4, 1], "angle_between_their_shortest_lattice_vectors_deg": 0.0, "wire_strain_percent": 0, "partner_principal_strains_percent": [2.8, 2.8], "wire_thickness_A": 14.3, "partner_thickness_A": 10.9, "wire_atoms_in_a_full_layer": 12, "wire_atoms_added_at_the_interface": 3, "wires_outer_layers": [{"atoms": 3, "spacing_from_the_partners_first_layer_A": 0.12}, {"atoms": 12, "spacing_from_the_partners_first_layer_A": 2.1}], "pairs_across_the_interface": {"Cu-O": {"shortest_A": 1.81, "within_2.38_A": {"pairs_per_nm2": 18.1, "mean_A": 1.93}}, "Cu-Si": {"shortest_A": 2.73, "within_2.92_A": {"pairs_per_nm2": 9.0, "mean_A": 2.76}}}, "work_of_separation_J_m2": 4.25, "parted_face": "The faces keep the interface's own arrangement or number of atoms, so they aren't both perfect.", "work_of_adhesion_against_a_perfect_face_J_m2": 3.77, "work_of_parting_one_layer_within_the_wire_J_m2": 3.17, "bonds_that_the_partners_bare_face_formed_A": {"O-O": [1.61, 1.61, 1.61]}, "found_by": "learned potentials' searches over translations and the number of the wire's atoms, with the lowest forms relaxed in r²SCAN. The orientation and termination were chosen, and the interface was kept sharp."}, "in_the_perfect_crystal": [{"form": "in place of Cu", "r²SCAN": {"site_without_the_guest": {"neighbours": "12 Cu at a mean 2.53 Å", "Voronoi_volume_A3": 11.4}, "guest_to_neighbours_A": {"Cu": [2.55, 2.55, 2.55, 2.55, 2.55, 2.55, 2.55, 2.55, 2.55, 2.55, 2.55, 2.55]}, "guest_Voronoi_volume_A3": 11.8, "largest_move_of_the_host_A": 0.03, "guest_Bader_charge_e": -0.04}}], "at_the_interface": [{"form": "in place of Cu, 0.7 Å from the plane, towards the SiO2 (the roomiest site)", "such_places_per_nm2": 4.52, "r²SCAN": {"site_without_the_guest": {"neighbours": "2 O at a mean 1.81 Å and 4 Cu at a mean 2.66 Å", "Voronoi_volume_A3": 13.3}, "guest_to_neighbours_A": {"O": [1.77, 1.78], "Cu": [2.25, 2.36]}, "guest_Voronoi_volume_A3": 12.7, "largest_move_of_the_host_A": 1.05, "guest_Bader_charge_e": 1.29, "segregation_energy_eV": -0.3}}, {"form": "in place of Cu, 1.4 Å from the plane", "such_places_per_nm2": 4.52, "r²SCAN": {"site_without_the_guest": {"neighbours": "10 Cu at a mean 2.50 Å and 4 O at a mean 3.39 Å", "Voronoi_volume_A3": 12.8}, "guest_to_neighbours_A": {"Cu": [2.44, 2.46, 2.48, 2.5, 2.51, 2.51, 2.54, 2.59, 2.6, 2.65], "O": [3.21, 3.22, 3.6, 3.6]}, "guest_Voronoi_volume_A3": 13.3, "largest_move_of_the_host_A": 0.08, "guest_Bader_charge_e": -0.03, "segregation_energy_eV": -0.18}}, {"form": "in place of Cu, 1.4 Å from the plane", "such_places_per_nm2": 4.52, "r²SCAN": {"site_without_the_guest": {"neighbours": "10 Cu at a mean 2.50 Å and 4 O at a mean 3.39 Å", "Voronoi_volume_A3": 12.9}, "guest_to_neighbours_A": {"Cu": [2.44, 2.45, 2.48, 2.5, 2.51, 2.53, 2.53, 2.59, 2.6, 2.66], "O": [3.17, 3.27, 3.59, 3.61]}, "guest_Voronoi_volume_A3": 13.3, "largest_move_of_the_host_A": 0.07, "guest_Bader_charge_e": -0.03, "segregation_energy_eV": -0.17}}, {"form": "in place of Cu, 1.1 Å from the plane", "such_places_per_nm2": 4.52, "r²SCAN": {"site_without_the_guest": {"neighbours": "1 O at a mean 2.03 Å and 10 Cu at a mean 2.58 Å", "Voronoi_volume_A3": 11.7}, "guest_to_neighbours_A": {"O": [2.01], "Cu": [2.5, 2.5, 2.51, 2.54, 2.54, 2.56, 2.7, 2.7, 2.84, 2.94]}, "guest_Voronoi_volume_A3": 12.3, "largest_move_of_the_host_A": 0.12, "guest_Bader_charge_e": 0.4, "segregation_energy_eV": -0.11}}, {"form": "in place of Cu, 1.1 Å from the plane", "such_places_per_nm2": 4.52, "r²SCAN": {"site_without_the_guest": {"neighbours": "1 O at a mean 2.05 Å and 10 Cu at a mean 2.59 Å", "Voronoi_volume_A3": 11.9}, "guest_to_neighbours_A": {"O": [2.04], "Cu": [2.5, 2.52, 2.52, 2.53, 2.54, 2.55, 2.76, 2.77, 2.84, 2.91]}, "guest_Voronoi_volume_A3": 12.5, "largest_move_of_the_host_A": 0.12, "guest_Bader_charge_e": 0.4, "segregation_energy_eV": -0.09}}, {"form": "in place of Cu, 3.3 Å from the plane", "such_places_per_nm2": 4.52, "r²SCAN": {"site_without_the_guest": {"neighbours": "12 Cu at a mean 2.53 Å", "Voronoi_volume_A3": 11.5}, "guest_to_neighbours_A": {"Cu": [2.44, 2.5, 2.5, 2.54, 2.56, 2.57, 2.57, 2.58, 2.59, 2.6, 2.6, 2.61]}, "guest_Voronoi_volume_A3": 11.8, "largest_move_of_the_host_A": 0.06, "guest_Bader_charge_e": 0.0, "segregation_energy_eV": 0.08}}, {"form": "in place of Cu, 3.3 Å from the plane (the tightest site)", "such_places_per_nm2": 4.52, "r²SCAN": {"site_without_the_guest": {"neighbours": "12 Cu at a mean 2.52 Å", "Voronoi_volume_A3": 11.2}, "guest_to_neighbours_A": {"Cu": [2.44, 2.45, 2.5, 2.5, 2.54, 2.55, 2.55, 2.55, 2.55, 2.61, 2.61, 2.65]}, "guest_Voronoi_volume_A3": 11.5, "largest_move_of_the_host_A": 0.06, "guest_Bader_charge_e": 0.01, "segregation_energy_eV": 0.13}}], "lowest_form": {"segregation_energy_eV": {"r²SCAN": -0.3, "PBEsol": -0.28, "RPBE": -0.39}, "agreement": "The methods agree on the sign. In r²SCAN, PBEsol and RPBE the interface binds the guest. They span 0.11 eV, or 28% of the largest."}, "cohesion": {"method": "The cell is parted between its two materials by 13 Å of vacuum, with a dipole correction, and relaxed. The change in the work of separation is the guest's energy on the faces less that in its lowest form at the interface (Rice and Wang's measure), so a positive one strengthens it and a negative one embrittles it. This is ideal brittle parting, with no plasticity, and it matters only as far as the guest gathers there. r²SCAN relaxed 4 of the potential's forms on the faces. The two materials stay joined at the cell's second interface.", "lab_check": "This sort missed its lab check, of the sign of a guest's effect on adhesion. With the guest in the lowest form that counted on either face, r²SCAN (in some cases r²SCAN+rVV10) had the right sign in 12 of 13 cases where it lowers a measured adhesion, and in 6 of 11 where it raises one (3 of 11 before we found values on oxides' faces unsound, and stopped counting them). With the guest kept on the wire's face those were 9 of 13 and 9 of 11. Most of the measurements are loose, and a bare face can be far more reactive than a real one.", "doubts": ["The bare oxygen-rich face is far more reactive than a real one, and the lowest way of pairing its oxygens wasn't searched for.", "Some of these results are doubtful; see the notes after them."], "with_the_guest_on_the_face_of_the_wire": {"form": "in place of Cu, in the outermost plane of the face of Cu, which is only of adatoms", "r²SCAN": {"site_without_the_guest": {"neighbours": "5 Cu at a mean 2.42 Å"}, "guest_to_neighbours_A": {"Cu": [2.41, 2.41, 2.45, 2.45, 2.55]}, "largest_move_of_the_host_A": 0.08, "guest_Bader_charge_e": 0.04, "change_in_work_function_eV": 0.25, "segregation_energy_eV": -0.99}, "change_in_work_of_separation_eV_per_guest": {"r²SCAN": -0.7, "PBEsol": -0.65, "RPBE": -0.39}, "at_this_coverage": {"r²SCAN": {"J_m2": -0.17, "percent_of_the_clean_work": -4.0}}, "agreement": "The methods agree on the sign. In r²SCAN, PBEsol and RPBE it lowers the work of this parting, which may not be the easiest. They span 0.31 eV, or 44% of the largest."}, "with_the_guest_on_the_face_of_the_other_material": "No value is given. That parting may be the easier one.", "notes_on_the_results": {"doubts": ["The clean Cu parts more easily within itself, so this isn't where the joint would break, and its own atoms may also gain by staying on the other face."]}}, "structure": {"about": "The lowest form at the interface, relaxed in r²SCAN, in Å, from the guest outwards. The interface is normal to z.", "cell": [[7.585, 4.379, 0.0], [-7.585, 4.379, 0.0], [0.928, 1.624, 25.148]], "atoms": "Ge 0.00 0.00 0.00; O -1.00 -0.68 1.29; O 1.49 0.59 0.79; Cu -0.56 1.05 -1.92; Cu 0.75 -1.23 -1.87; Cu -1.77 -1.19 -1.86; Cu 2.03 0.99 -1.78; Si -0.87 -2.27 1.61; Si 1.56 2.02 1.55; O 0.64 -2.47 2.12; O -1.07 -3.18 0.28; O -3.33 0.73 0.39; O 0.56 1.91 2.81; O 1.16 3.21 0.52; Cu -3.06 0.95 -1.62; Cu 0.77 3.17 -1.54; O -1.95 2.34 2.04; Cu -0.53 -3.37 -1.64; Cu 3.27 -1.18 -1.53; O 3.70 -1.10 0.53; Cu -0.50 -0.46 -3.91; Si -0.96 2.08 3.31; Cu -1.80 3.17 -1.79; Si -3.41 2.00 1.40; Cu 0.78 1.75 -3.80; O -1.99 -2.71 2.68; Cu 2.05 -0.47 -3.78; O 3.08 2.29 2.07; O -1.44 0.75 4.08; Si 1.71 -2.53 3.32; Cu -1.82 1.72 -3.82; O 1.72 -1.17 4.19; Cu 0.73 -2.68 -3.81; Cu -4.30 -1.23 -1.86; Cu -3.03 -0.44 -3.81; Cu -4.91 -0.17 0.28; Cu -1.75 -2.67 -3.82; Cu 4.51 1.01 -1.87; Cu 5.10 0.05 0.29; Cu 3.28 1.72 -3.85; O -4.42 1.63 2.64; Cu -0.49 3.90 -3.70; O 3.61 0.68 4.06; O -3.36 -1.10 4.23; O -0.95 3.38 4.26; Cu 3.29 -2.64 -3.71; Si -2.48 -0.02 5.05; Si 4.12 1.98 3.29; Si 2.57 -0.09 5.04; Cu 0.79 0.26 -5.87; Cu 4.54 -0.49 -3.80; Cu -5.61 0.99 -1.80; O 1.55 0.98 5.69; Cu -1.78 0.26 -5.90; Cu -0.50 -1.95 -5.89; Cu -0.51 2.45 -5.83; O -1.61 -0.78 6.18; Cu 2.02 -1.94 -5.83; O -0.88 -3.27 5.67; Cu 2.03 2.45 -5.87; Si 0.07 4.33 5.09; Cu 3.30 0.25 -5.87; O -3.50 1.04 5.69; Cu -5.58 -0.47 -3.80; Cu -3.02 -1.93 -5.86; O 3.44 -0.82 6.18; O 0.82 3.49 6.24; Cu 0.75 -4.14 -5.85; Si -1.11 -2.17 6.83; Cu -4.30 0.26 -5.84; Si 1.39 2.11 6.85; O -6.32 0.58 4.21; Cu 4.54 -1.94 -5.86; O 0.32 -1.93 7.54; Cu -0.49 0.98 -7.92; Cu 0.77 -1.22 -7.91; Si -3.64 2.17 6.83; O 0.32 1.59 7.93; O -2.20 2.41 7.51; Cu -1.76 -1.21 -7.93; Cu 2.04 0.98 -7.93; Cu 5.82 0.24 -5.84; O 2.84 2.38 7.51; Cu -3.03 0.98 -7.93; Cu 0.76 3.16 -7.92; Cu -0.50 -3.41 -7.92; Cu 3.29 -1.22 -7.92; Cu 2.02 -3.40 -7.90; Si -1.12 1.91 8.60; Si 1.41 -2.47 8.60; Cu -4.28 -1.21 -7.91; Cu 4.56 0.98 -7.91; O -4.74 1.66 7.90; O -1.60 0.59 9.40; Si 3.94 1.91 8.60; O 5.37 1.68 7.88; Cu 5.82 -1.22 -7.90; O 1.60 -1.30 9.74; Cu -0.48 -0.49 -9.96; O 3.46 0.59 9.40; Cu 0.77 1.70 -9.99; Cu 2.03 -0.49 -9.97; O -0.93 3.08 9.74; Cu -1.76 1.70 -9.97; Cu 0.77 -2.68 -9.97; O -3.46 -1.30 9.74; Cu -3.03 -0.49 -9.97; Cu -1.76 -2.69 -9.99; Cu 3.30 -2.68 -9.98; Cu 1.78 0.44 10.77; Cu 4.57 -0.49 -9.95; Cu -0.51 -4.87 -9.97; Cu -0.76 0.35 11.13; Cu -4.28 -2.68 -9.98; Cu -3.28 0.44 10.77; Cu 0.38 -1.81 11.21; Cu -5.54 -0.49 -9.95; Cu 0.46 2.54 11.12; Cu -2.07 -1.84 11.12; O -6.66 0.59 9.40; Cu 2.99 -1.84 11.12; Cu -2.15 2.57 11.21; Cu 2.91 2.57 11.21; Cu 4.30 0.36 11.13; Cu 0.76 0.21 -12.06; Cu -1.75 0.22 -11.98; Cu -0.47 -1.94 -12.03; Cu -0.50 2.43 -12.04; Cu 2.03 -1.95 -12.04; Cu 3.31 0.22 -11.98; Cu -5.81 0.35 11.13; Cu -3.03 -1.95 -12.04; Cu 0.78 -4.16 -11.97; Cu 6.84 0.44 10.77; Cu -4.30 0.21 -12.06; Cu -1.77 -4.17 -12.06; Cu 4.59 -1.94 -12.03; Cu -5.52 -1.93 -12.03"}, "run_times": ["relaxations with the learned potential PET-MAD, which propose the guest's sites, 3 runs (108 to 138 atoms): 174 to 477 s each on 16 vCPUs (AMD EPYC).", "r²SCAN relaxation, 13 runs (108 to 138 atoms): 102 to 1,319 s each on 8 vCPUs (AMD EPYC, AMD EPYC 9755, Intel Xeon).", "r²SCAN single point, with a search for lower electronic states, in the DFT code, 2 runs (108 to 138 atoms): 44 s each on one H200.", "r²SCAN single point, with a search for lower electronic states, in the DFT code, 10 runs (108 to 138 atoms): 672 to 2,344 s each on 16 vCPUs (AMD EPYC, Intel Xeon).", "PBEsol stresses of the perfect crystal, for its lattice, in the DFT code (1 atoms): 4 s on 16 vCPUs (AMD EPYC).", "PBEsol single point, with a search for lower electronic states, in the DFT code, 3 runs (108 to 138 atoms): 293 to 752 s each on 16 vCPUs (AMD EPYC, Intel Xeon).", "PBEsol single point, with a search for lower electronic states, in the DFT code (108 atoms): 24 s on one H200.", "RPBE stresses of the perfect crystal, for its lattice, in the DFT code (1 atoms): 5 s on 16 vCPUs (AMD EPYC).", "RPBE single point, with a search for lower electronic states, in the DFT code, 3 runs (108 to 138 atoms): 385 to 817 s each on 16 vCPUs (AMD EPYC, Intel Xeon).", "RPBE single point, with a search for lower electronic states, in the DFT code, 3 runs (108 to 138 atoms): 30 to 48 s each on one H200.", "PBEsol single point, with a search for lower electronic states, in the DFT code, 2 runs (138 atoms): 28 to 45 s each on one H100.", "r²SCAN relaxation, 6 runs (138 to 139 atoms): 217 to 815 s each on 16 vCPUs (AMD EPYC, Intel Xeon)."]}